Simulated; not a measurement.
{"formula": "YMg", "space_group": "Cmmm", "property": "Bader charges", "method": {"name": "r²SCAN, with Bader's analysis of the density", "program": "our DFT code", "known_error": "In our tests on over 100 crystals, our DFT code's and VASP's mean charges of an element differed by 0.01 e in the median, and by about 0.3 e at most, in perchlorates, where our DFT code's match a calculation with all the electrons."}, "notes": ["Sites are numbered by element in the order of the structure's list, and are given only where an element's atoms differ by 0.05 e or more.", "A Bader charge is not an oxidation state: in a salt it's usually smaller, and in an alloy it also counts how the atoms share the space.", "Our own script averages the atoms' charges, and gives any maximum of the density on a bond between two like atoms of a non-metal or metalloid to those atoms.", "Electrons between the atoms, as in an electride, count as an atom's unless the density has a maximum there.", "The remaining notes are on the crystal's structure and ground state.", "r²SCAN can give a metal moments that are too large, or that the real one lacks, and can choose the wrong order."], "caution": "Some of these results are doubtful; see the notes after them.", "values": {"mean_charges_e": {"Y": null, "Mg": -0.58}, "charges_of_unlike_sites_e": {"Mg1": 0.71, "Mg2": -0.89, "Mg3": -0.9}, "mean_basin_volumes_Å3": {"Y": 26.4, "Mg": 28.2}, "electrons_outside_the_atoms_per_formula_unit": null}, "structure": {"cell": {"a": 5.209, "b": 20.677, "c": 5.178}, "sites": [["Y", "2a", 0, 0, 0], ["Y", "4i", 0, 0.1927, 0], ["Y", "4j", 0, 0.3119, 0.5], ["Mg", "2c", 0.5, 0, 0.5], ["Mg", "4i", 0, 0.4103, 0], ["Mg", "4j", 0, 0.0895, 0.5]], "relaxed_in": "r²SCAN", "starting_structure": "a calculated one from the Open Quantum Materials Database"}, "ground_state": {"method": "r²SCAN", "program": "our DFT code", "energy_above_hull_meV_per_atom": 42, "magnetic_order": "antiferromagnetic"}, "notes_on_the_results": {"notes": ["The density has maxima away from the nuclei, whose 0.12 electrons per formula unit belong to no atom.", "Some are so faint that a small change of the density could remove them. Y has +0.70 e with them and about +0.58 without, so its charge is not settled.", "The basins leave out 2% of the cell, where the density is under 0.001 electrons per bohr³ or belongs to no atom.", "The remaining notes are on the crystal's structure and ground state.", "The crystal lies 42 meV per atom above another structure of this formula, a measured one (COD 1539461) in space group Pm-3m."]}, "run_times": {"this_property": ["Our DFT code, r²SCAN single point with Bader charges, 2 runs (20 atoms, 160 k-points, spin-polarised): 36 to 42 s each on 16 vCPUs (AMD EPYC)."]}}